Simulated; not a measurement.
{"material": "P-62m Pt₂Ge(10-11) on P6₃/mmc La(0001)", "family": "joints between two conductors", "design": {"substrate": "La", "film": "Pt2Ge", "fit": 1}, "method": "One abrupt interface between two stoichiometric slabs in vacuum, at 0 K, with the film strained to the substrate. Indices are on the axes of each space group's standard setting. Each crystal was relaxed beforehand in r²SCAN+rVV10 in VASP. The learned potential PET-MAD ranked its faces and endings, and with D3 chose the arrangement, and but for magnetic metals and some other magnets set the film's thinning and inner displacements and each slab's far face, which DFT holds as they are. r²SCAN+rVV10 in our DFT code (PAW, 480 eV, dipole correction) relaxed up to 6 Å on each side of the interface, and the same atoms of each slab alone, for up to three pairs of endings. The values are those of the pair with the highest work of separation less the cost of its two cuts, which is the potential's less what the bare slabs gain in DFT.", "check_against_measurements": {"summary": "The works were compared with published values for 30 pairs. The 6 pairs of solid elements, whose values rest on estimated surface energies, were 0.27 J/m² off (root mean square), but the 24 of a metal on a carbide, nitride or boride, mostly measured as liquid drops and then raised by 28% (the median by which the solid metals' calculated surface energies exceed their liquids' measured surface tensions), were 1.3 J/m² too high on average, and their differences hardly beat predicting none (1.15 against 1.26 J/m²). The work functions of 41 faces, nearly all of elements, were 0.31 eV off, and 0.11 eV too low on average. Works between other compounds, and the distance, are unchecked. About a fifth of the library was added after this comparison: most of its magnets, ordered alloys and semimetals, every crystal of over 24 atoms, and those with Pr, Nd or a noble gas.", "properties": {"work of separation": {"bar": "missed, with an error in a change of 1.18 J/m², against a bar of 0.45 and 1.44 for predicting no change", "least_change_taken_as_resolved": "1.45 J/m²"}, "contact potential": {"bar": "missed, with an error in a change of 0.41 eV, against a bar of 0.30 and 0.82 for predicting no change", "least_change_taken_as_resolved": "0.45 eV"}}}, "warnings": ["Nothing tests how far the two crystals would react in time, or whether this interface could be grown. Other faces, endings or oxygen contents can give very different values."], "caution": "Some of these results are doubtful; see the notes after them.", "substrate": {"formula": "La", "space_group": "P6_3/mmc", "lattice_lengths_A": [3.75, 3.75, 11.956], "face": "(0001)", "cells_in_the_ending": 1, "outer_planes_before_relaxing": "La, La at 3.0 Å", "bare_work_function_eV": 3.34}, "film": {"formula": "Pt2Ge", "space_group": "P-62m", "lattice_lengths_A": [6.712, 6.712, 3.548], "face": "(10-11)", "cells_in_the_ending": 1, "outer_planes_before_relaxing": "Pt, Pt at 0.4 Å, PtGe at 0.9 Å, PtGe at 1.5 Å", "on_the_relaxed_bare_face": "each element's outermost atom lies at a depth of 0.0 Å for Pt and 0.1 Å for Ge", "note": "The lattice lengths are the unstrained crystal's, and the bare levels the strained film's.", "bare_work_function_eV": 5.08}, "fit": "3 cells of Pt₂Ge(10-11) on 11 of La(0001), with [1-210] along [1-100], in 134.0 Å² and 152 atoms; the film is strained by +1.0% and −3.2% in the plane and +2.3% along its normal", "values": {"work_of_separation_J_per_m2": 3.8, "shortest_distance_across_A": 2.77, "contact_potential_eV": 1.75}, "standard_errors": {}, "definitions": {"work_of_separation_J_per_m2": "The energy to part the interface into two relaxed slabs, with the film still strained.", "shortest_distance_across_A": "The shortest distance between an atom of the substrate and one of the film.", "contact_potential_eV": "The film's work function less the substrate's, on the bare faces that join."}, "search": ["the learned potential PET-MAD, with D3's dispersion, relaxed 32 placings of 2 pairs of endings, and has a work of separation of 3.85 J/m² for this one", "La ends, before relaxing and in one cell of its face, in La, La at 3.0 Å", "Pt₂Ge ends, before relaxing and in one cell of its face, in Pt, Pt at 0.4 Å, PtGe at 0.9 Å, PtGe at 1.5 Å"], "other_endings": ["in the same DFT with Pt₂Ge ending in Pt, PtGe at 0.6 Å, PtGe at 1.1 Å, PtGe at 1.7 Å, which ranks 0.16 J/m² behind: contact potential +1.62 eV and work of separation 3.65 J/m², with a bare work function of 4.96 eV for Pt₂Ge and Pt–La nearest across (its joined cell's furthest atom, of Pt, moved 2.28 Å; less sure, for a rearranged joined cell and a rearranged bare slab)"], "bonding": "shortest distance across 2.77 Å (Pt–La, the film's atom first); contacts within 1.17 times their covalent radii and 0.7 Å of both atoms' shortest: Pt–La 27.6 per nm² at 2.77–3.59 Å, Ge–La 12.7 per nm² at 3.06–3.66 Å", "structure": {"cell_A": [[0.0, 6.496, 0.0], [-20.626, -3.248, 0.0], [0.0, 0.0, 35.84]], "symbols": "La La La La La La La La La La La La La La La La La La La La La La La La La La La La La La La La La La La La La La La La La La La La Pt Pt Ge Pt Ge Ge Pt Pt Pt Pt Pt Ge Pt Ge Ge Pt Pt Pt Pt Pt Ge Pt Ge Ge Pt Pt Pt Pt Pt Ge Pt Ge Ge Pt Pt Pt Pt Pt Ge Pt Ge Ge Pt Pt Pt Pt Pt Ge Pt Ge Ge Pt Pt Pt Pt Pt Ge Pt Ge Ge Pt Pt Pt Pt Pt Ge Pt Ge Ge Pt Pt Pt Pt Pt Ge Pt Ge Ge Pt Pt Pt Pt Pt Ge Pt Ge Ge Pt Pt Pt Pt Pt Ge Pt Ge Ge Pt Pt Pt Pt Pt Ge Pt Ge Ge Pt Pt Pt", "substrate_atoms": 44, "positions_from_the_learned_potential_A": [[-18.75, 2.16, 6.8], [-18.74, -0.01, 9.57], [-16.54, 1.24, 12.55], [-18.95, -0.05, 14.86], [-15.0, 2.16, 6.8], [-14.99, -0.01, 9.57], [-13.23, 1.15, 12.88], [-15.12, 0.14, 16.85], [-16.87, -1.09, 6.8], [-16.86, 3.24, 9.57], [-15.18, -1.85, 12.93], [-17.51, 3.19, 15.91], [-11.25, 2.16, 6.8], [-11.24, -0.01, 9.57], [-9.57, 0.66, 12.64], [-11.19, 0.05, 15.79], [-13.12, -1.09, 6.8], [-13.11, 3.24, 9.57], [-11.64, 4.29, 12.59], [-13.44, 3.41, 16.47], [-7.5, 2.16, 6.8], [-7.49, -0.01, 9.57], [-6.11, 1.13, 12.64], [-7.41, -0.04, 16.53], [-9.37, -1.09, 6.8], [-9.36, 3.24, 9.57], [-7.64, 4.57, 12.58], [-9.43, 3.31, 14.96], [-3.75, 2.16, 6.8], [-3.74, -0.01, 9.57], [-2.12, 1.34, 12.51], [-3.77, 0.43, 15.04], [-5.62, 5.41, 6.8], [-5.61, 3.24, 9.57], [-3.77, 4.27, 12.65], [-5.58, 3.61, 15.38], [-20.62, -1.09, 6.8], [-20.61, 3.24, 9.57], [-18.61, -2.41, 12.39], [-0.26, 6.45, 14.62], [-1.87, 5.41, 6.8], [-1.86, 3.24, 9.57], [-0.2, 4.14, 12.42], [-1.78, 3.4, 16.39], [-6.76, 3.25, 29.04], [-9.25, 1.98, 28.36], [-8.98, 4.34, 28.84], [-11.46, 3.69, 28.01], [-11.55, 1.16, 28.44], [-7.04, 1.24, 27.69], [-6.94, 5.39, 27.44], [-9.7, -0.53, 27.26], [-5.45, 2.83, 26.56], [-8.25, 3.19, 26.1], [-10.9, 2.05, 25.82], [-10.77, 4.47, 25.44], [-6.57, 0.57, 25.18], [-6.37, 4.59, 25.02], [-9.03, 1.32, 24.45], [-8.75, -1.07, 24.36], [-11.35, 0.0, 23.85], [-7.3, 2.75, 23.48], [-10.15, 3.25, 23.11], [-6.04, 5.51, 22.66], [-5.54, 1.35, 22.49], [-8.43, 0.54, 21.94], [-8.35, 4.53, 21.96], [-10.88, 1.27, 21.51], [-10.63, -1.13, 20.92], [-6.29, 3.24, 20.87], [-9.27, 2.82, 20.31], [-5.18, 0.14, 20.09], [-7.61, -1.12, 19.65], [-7.35, 1.35, 19.58], [-9.53, 0.54, 18.42], [-9.65, 4.59, 18.47], [-5.77, 4.05, 18.58], [-5.37, 1.74, 17.55], [-7.85, 3.08, 17.44], [-10.79, 2.71, 17.41], [-20.51, 3.25, 29.04], [-2.38, 5.23, 28.36], [-2.11, 1.09, 28.84], [-4.59, 0.44, 28.01], [-4.67, 4.41, 28.44], [-0.16, 4.49, 27.69], [-0.07, 2.14, 27.44], [-2.82, 2.72, 27.26], [-19.2, 2.83, 26.56], [-1.38, -0.05, 26.1], [-4.03, 5.29, 25.82], [-3.9, 1.22, 25.44], [-20.32, 0.57, 25.18], [-20.13, -1.9, 25.02], [-2.16, 4.57, 24.45], [-1.87, 2.18, 24.36], [-4.47, 3.25, 23.85], [-0.42, 6.0, 23.48], [-3.27, -0.0, 23.11], [-19.65, -1.18, 22.6], [-19.35, 1.23, 22.59], [-1.23, 3.71, 21.81], [-1.33, 1.22, 21.84], [-4.03, 4.55, 21.58], [-3.59, 2.18, 21.24], [-20.28, 2.84, 20.81], [-2.43, 5.89, 20.34], [-19.01, 0.12, 20.08], [-0.75, 2.01, 19.35], [-0.63, 4.47, 19.24], [-3.22, 3.58, 18.85], [-3.24, 1.13, 18.72], [-20.13, -1.98, 17.3], [-19.82, 1.8, 17.15], [-1.63, -0.11, 17.31], [-4.34, 5.61, 17.4], [-13.63, -0.0, 29.04], [-16.13, -1.27, 28.36], [-15.86, 1.09, 28.84], [-18.34, 0.44, 28.01], [-18.43, -2.09, 28.44], [-13.91, -2.01, 27.69], [-13.82, 2.14, 27.44], [-16.57, 2.72, 27.26], [-12.33, -0.42, 26.56], [-15.13, -0.05, 26.1], [-17.78, -1.2, 25.82], [-17.65, 1.22, 25.44], [-13.44, 3.81, 25.18], [-13.25, 1.35, 25.02], [-15.91, -1.93, 24.45], [-15.63, 2.18, 24.36], [-18.22, 3.25, 23.85], [-14.17, -0.49, 23.48], [-17.02, -0.0, 23.11], [-12.84, 2.29, 22.71], [-12.42, -1.84, 22.43], [-15.16, 3.8, 21.85], [-15.14, 1.31, 21.91], [-17.62, -1.82, 21.36], [-17.48, 2.23, 21.28], [-13.21, 0.17, 20.68], [-16.04, -0.32, 20.22], [-12.11, 3.03, 20.04], [-14.85, 2.06, 19.14], [-14.16, -1.97, 19.64], [-18.56, -2.58, 19.07], [-17.36, 1.7, 18.85], [-12.55, 1.18, 18.42], [-12.09, -1.21, 18.32], [-16.04, -2.23, 18.02], [-17.92, -0.29, 17.47]], "relaxed_positions_A": [[-18.75, 2.16, 6.8], [-18.74, -0.01, 9.57], [-16.81, 1.22, 12.51], [-18.94, -0.09, 15.05], [-15.0, 2.16, 6.8], [-14.99, -0.01, 9.57], [-13.19, 1.14, 12.76], [-15.03, 0.15, 16.87], [-16.87, -1.09, 6.8], [-16.86, 3.24, 9.57], [-15.07, -2.04, 12.66], [-17.42, 3.15, 15.94], [-11.25, 2.16, 6.8], [-11.24, -0.01, 9.57], [-9.4, 0.93, 12.54], [-11.07, 0.09, 15.89], [-13.12, -1.09, 6.8], [-13.11, 3.24, 9.57], [-11.44, 4.35, 12.53], [-13.38, 3.43, 16.44], [-7.5, 2.16, 6.8], [-7.49, -0.01, 9.57], [-5.79, 1.1, 12.54], [-7.3, -0.12, 16.6], [-9.37, -1.09, 6.8], [-9.36, 3.24, 9.57], [-7.51, 4.42, 12.55], [-9.31, 3.17, 15.06], [-3.75, 2.16, 6.8], [-3.74, -0.01, 9.57], [-1.93, 1.29, 12.51], [-3.62, 0.45, 15.17], [-5.62, 5.41, 6.8], [-5.61, 3.24, 9.57], [-3.67, 4.32, 12.51], [-5.54, 3.57, 15.44], [-20.62, -1.09, 6.8], [-20.61, 3.24, 9.57], [-18.7, -2.16, 12.41], [-0.14, 6.45, 14.91], [-1.87, 5.41, 6.8], [-1.86, 3.24, 9.57], [-0.12, 4.31, 12.42], [-1.75, 3.43, 16.63], [-6.72, 3.21, 29.12], [-9.21, 1.94, 28.44], [-8.94, 4.3, 28.92], [-11.42, 3.65, 28.09], [-11.51, 1.12, 28.52], [-7.0, 1.2, 27.77], [-6.9, 5.35, 27.52], [-9.66, -0.57, 27.35], [-5.42, 2.79, 26.64], [-8.21, 3.16, 26.18], [-10.87, 2.01, 25.9], [-10.73, 4.43, 25.52], [-6.53, 0.53, 25.27], [-6.34, 4.56, 25.1], [-9.0, 1.28, 24.53], [-8.71, -1.11, 24.45], [-11.31, -0.04, 23.93], [-7.26, 2.71, 23.57], [-10.11, 3.21, 23.19], [-5.97, 5.46, 22.75], [-5.55, 1.3, 22.58], [-8.38, 0.48, 22.03], [-8.3, 4.48, 22.04], [-10.8, 1.23, 21.58], [-10.59, -1.18, 21.07], [-6.28, 3.23, 20.92], [-9.22, 2.76, 20.36], [-5.11, 0.09, 20.17], [-7.59, -1.13, 19.73], [-7.26, 1.31, 19.66], [-9.45, 0.53, 18.44], [-9.6, 4.58, 18.57], [-5.79, 4.05, 18.62], [-5.27, 1.72, 17.62], [-7.83, 2.96, 17.53], [-10.75, 2.72, 17.55], [-20.47, 3.21, 29.12], [-2.34, 5.19, 28.44], [-2.07, 1.05, 28.92], [-4.55, 0.4, 28.09], [-4.64, 4.37, 28.52], [-0.12, 4.45, 27.77], [-0.03, 2.1, 27.52], [-2.78, 2.68, 27.35], [-19.17, 2.79, 26.64], [-1.34, -0.09, 26.18], [-3.99, 5.26, 25.9], [-3.86, 1.18, 25.52], [-20.28, 0.53, 25.27], [-20.09, -1.94, 25.1], [-2.12, 4.53, 24.53], [-1.84, 2.14, 24.45], [-4.43, 3.21, 23.93], [-0.38, 5.96, 23.57], [-3.23, -0.04, 23.19], [-19.6, -1.18, 22.7], [-19.34, 1.22, 22.62], [-1.22, 3.66, 21.95], [-1.33, 1.19, 21.97], [-3.98, 4.51, 21.66], [-3.6, 2.14, 21.37], [-20.2, 3.02, 20.9], [-2.36, 5.8, 20.43], [-18.88, -0.03, 20.13], [-0.8, 2.08, 19.47], [-0.45, 4.5, 19.45], [-3.35, 3.53, 19.01], [-3.17, 1.08, 18.82], [-20.05, -1.95, 17.57], [-19.64, 1.71, 17.33], [-1.5, -0.19, 17.53], [-4.27, 5.57, 17.49], [-13.59, -0.04, 29.12], [-16.09, -1.31, 28.44], [-15.82, 1.05, 28.92], [-18.3, 0.4, 28.09], [-18.39, -2.13, 28.52], [-13.88, -2.05, 27.77], [-13.78, 2.1, 27.52], [-16.53, 2.68, 27.35], [-12.29, -0.46, 26.64], [-15.09, -0.09, 26.18], [-17.74, -1.24, 25.9], [-17.61, 1.18, 25.52], [-13.4, 3.78, 25.27], [-13.21, 1.31, 25.1], [-15.87, -1.97, 24.53], [-15.59, 2.14, 24.45], [-18.18, 3.21, 23.93], [-14.14, -0.53, 23.57], [-16.98, -0.04, 23.19], [-12.78, 2.22, 22.78], [-12.41, -1.9, 22.53], [-15.11, 3.72, 21.93], [-15.09, 1.25, 21.97], [-17.55, -1.9, 21.53], [-17.46, 2.15, 21.35], [-13.14, 0.14, 20.76], [-15.97, -0.43, 20.3], [-12.04, 3.04, 20.13], [-14.76, 2.04, 19.31], [-14.06, -2.0, 19.71], [-18.37, -2.68, 19.16], [-17.23, 1.6, 18.93], [-12.52, 1.19, 18.49], [-12.01, -1.21, 18.38], [-15.89, -2.32, 18.02], [-17.77, -0.41, 17.57]], "largest_force_eV_per_A": 0.073}, "notes_on_the_results": {"warnings": ["The joined cell has rearranged, moving an atom of Pt in Pt₂Ge by 2.5 Å, and another search could end elsewhere."]}, "run_times": ["structure search with the learned potential PET-MAD and D3 (152 atoms): 408 s on 16 vCPUs (AMD EPYC).", "r²SCAN+rVV10 relaxation of a slab in our DFT code, 5 runs (108 to 152 atoms): 510 to 3,651 s each on 16 vCPUs (AMD EPYC, Intel Xeon).", "r²SCAN+rVV10 single point of a slab in our DFT code, 2 runs (152 atoms): 310 to 388 s each on 60 vCPUs (Intel Xeon).", "r²SCAN+rVV10 relaxation of a slab in our DFT code (44 atoms): 229 s on 16 vCPUs (AMD EPYC).", "r²SCAN+rVV10 single point of a slab in our DFT code (44 atoms): 194 s on 16 vCPUs (AMD EPYC).", "r²SCAN+rVV10 single point of a slab in our DFT code, 2 runs (108 atoms): 271 to 276 s each on 16 vCPUs (AMD EPYC)."]}